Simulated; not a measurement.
{"formula": "Sr4HgTl3", "space_group": "I4/mmm", "property": "electric field gradients and quadrupole couplings", "method": {"name": "r²SCAN", "program": "dft", "known_error": "In our tests on 74 crystals, 83 quadrupole couplings of various elements lay typically 10% from the measured ones, and within 25% four times in five, though small ones can be far off."}, "notes": ["Spin–orbit coupling is left out, which can move the gradients at and beside Hg and Tl. In our tests it moved some heavy elements' by next to nothing, and Bi's in Bi₂Se₃ by over half."], "caution": "Some of these results are doubtful; see the notes after them.", "structure": {"cell": {"a": 5.745, "c": 16.037}, "sites": [["Sr", "8g", 0, 0.5, 0.1224], ["Hg", "2a", 0, 0, 0], ["Tl", "2b", 0, 0, 0.5], ["Tl", "4e", 0, 0, 0.2513]], "relaxed_in": "r²SCAN", "starting_structure": "a calculated one from the Alexandria database"}, "values": {"sites": null}, "ground_state": {"method": "r²SCAN", "program": "dft", "energy_above_hull_meV_per_atom": 0, "magnetic_order": "none"}, "notes_on_the_results": {"notes": ["The gradients are for atoms at rest. Vzz is the tensor's principal value of largest size, in 10²¹ V/m², and η its asymmetry. C_Q is the size of eQVzz/h, for ²⁰¹Hg, which has spin 3/2 and Q = +387 mb (Stone, IAEA, INDC(NDS)-0833, 2021). A site's number counts its element's sites in the structure's order. None is given as a value, since a gradient at Hg didn't settle.", "The gradient at Hg didn't settle, since its Vzz of about +0.19 changes by 0.19 on a coarser mesh of k-points.", "Vzz at other sites: Sr −1.05, Tl1 +17.2, Tl2 −5.88.", "At another element's site that isn't called unsure, a coarser mesh of k-points may change the gradient by up to a quarter, or by 0.04 × 10²¹ V/m² where it is small."]}, "run_times": {"this_property": ["r²SCAN single point with electric field gradients (8 atoms, 1,600 k-points, 800 eV cutoff): 45 s on 16 vCPUs (Intel Xeon).", "r²SCAN single point with electric field gradients (8 atoms, 800 k-points, 800 eV cutoff): 1.7 min on 4 vCPUs (Intel Xeon).", "Together these used 19 vCPU-minutes."]}}